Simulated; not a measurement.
{"formula": "CsMgSbTe3", "space_group": "P2_1/m", "property": "Bader charges", "method": {"name": "r²SCAN+rVV10, with Bader's analysis of the density", "program": "our DFT code", "known_error": "In our tests on over 100 crystals, our DFT code's and VASP's mean charges of an element differed by 0.01 e in the median, and by about 0.3 e at most, in perchlorates, where our DFT code's match a calculation with all the electrons."}, "notes": ["Sites are numbered by element in the order of the structure's list, and are given only where an element's atoms differ by 0.05 e or more.", "A Bader charge is not an oxidation state: in a salt it's usually smaller, and in an alloy it also counts how the atoms share the space.", "Our own script averages the atoms' charges, and gives any maximum of the density on a bond between two like atoms of a non-metal or metalloid to those atoms.", "The values leave out spin–orbit coupling.", "The remaining notes are on the crystal's structure and ground state.", "The gap in r²SCAN+rVV10 is typically 20 to 30% too narrow, by our tests.", "With spin–orbit coupling a gap in r²SCAN+rVV10 is usually too narrow, so it needn't be nearer the real one than the gap without."], "structure": {"cell": {"a": 10.095, "b": 4.515, "c": 10.939, "beta": 110.26}, "sites": [["Cs", "2e", 0.2166, 0.25, 0.2525], ["Mg", "2e", 0.0871, 0.25, 0.6156], ["Sb", "2e", 0.67, 0.25, 0.1206], ["Te", "2e", 0.1216, 0.25, 0.8801], ["Te", "2e", 0.529, 0.25, 0.8453], ["Te", "2e", 0.7952, 0.25, 0.4597]], "relaxed_in": "r²SCAN+rVV10", "starting_structure": "a calculated one from the Alexandria database"}, "values": {"mean_charges_e": {"Cs": 0.78, "Mg": 1.59, "Sb": 0.68, "Te": -1.02}, "charges_of_unlike_sites_e": {"Te1": -0.96, "Te2": -0.59, "Te3": -1.5}, "mean_basin_volumes_Å3": {"Cs": 40.1, "Mg": 7.3, "Sb": 25.8, "Te": 50.3}}, "ground_state": {"method": "r²SCAN+rVV10", "program": "our DFT code", "energy_above_hull_meV_per_atom": 18, "magnetic_order": "none"}, "notes_on_the_results": {"notes": ["The basins leave out 4% of the cell, where the density is under 0.001 electrons per bohr³."]}, "run_times": {"this_property": ["Our DFT code, r²SCAN+rVV10 single point with Bader charges (12 atoms, 80 k-points): 28 s on 16 vCPUs (Intel Xeon)."]}}